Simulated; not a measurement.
{"formula": "CaMg3Zn3", "space_group": "P6_3/m", "property": "optical response and colour of a metal", "method": {"name": "r²SCAN", "program": "dft", "known_error": "In our tests on 21 metals, its reflectance near 633 nm missed the measured one by 4 percentage points in the median, but by 19 to 28 in copper, TiN and AuAl₂, and in an earlier test by 38 in VN."}, "notes": ["The spectrum is that of independent particles, without local fields or spin–orbit coupling. The free electrons' damping isn't calculated, but taken as 0.1 eV. The transitions between bands are smeared by 0.1 eV, and their lifetimes, which would smooth peaks and dips, are left out.", "A reflectance is a flat surface's at normal incidence, and the colour is that of its mirror reflection in daylight. They and ε are means over polarisations. The film is free-standing and has that mean ε, and the sunlight is AM1.5G. The sphere is far smaller than the wavelength, and a value for a range is a mean over photon energy.", "The lowest plasmon is taken as the first energy at which ε₁ rises through zero with an ε₂ under 2, or under 5 if that zero is sharp. The strongest peak of energy loss can lie far higher. Over 8 eV ε₁ often grazes zero, so the plasmon can be many eV wide, and another zero could have counted. Its energy hasn't been tested against measurement."], "values": {"unscreened_plasma_energy_of_free_electrons_eV": 4.34, "least_unscreened_plasma_energy_over_polarisations_eV": 4.14, "polarisation_of_plasmon_and_onset": "none, as they are those of the mean ε", "lowest_plasmon_eV": 11.8, "interband_onset_eV": null, "reflectance_percent": {"450 nm": 76, "550 nm": 78, "633 nm": 78, "650 nm": 78}, "permittivity_at_633_nm": {"ε1": -24, "ε2": 22}, "interband_ε2": {"0.5 eV": 109, "0.75 eV": 80, "1 eV": 58, "1.25 eV": 45, "1.5 eV": 36, "2 eV": 20, "3 eV": 6.8, "5 eV": 2.2}, "plasmonic_quality_−ε1/ε2_at_633_nm": 1.1, "colour_CIELAB": {"L*": 91, "a*": 0, "b*": 1, "C*": 1}, "sunlight_absorbed_by_an_opaque_piece_percent": 23, "daylight_through_a_10_nm_film_percent": 20, "width_of_hyperbolic_range_eV": 0.0, "absorption_of_a_small_sphere_in_water_um2_per_um3": {"400 to 700 nm": 11, "700 to 1350 nm": 2.8}, "mean_interband_ε2_from_800_to_2500_nm": 62}, "structure": {"cell": {"a": 8.478, "c": 4.608}, "sites": [["Ca", "2c", "1/3", "2/3", 0.25], ["Mg", "6h", 0.2547, 0.0239, 0.25], ["Zn", "6h", 0.4696, 0.4008, 0.25]], "relaxed_in": "r²SCAN", "starting_structure": "a calculated one from the Alexandria database"}, "ground_state": {"method": "r²SCAN", "program": "dft", "energy_above_hull_meV_per_atom": 65, "magnetic_order": "none"}, "notes_on_the_results": {"notes": ["The free electrons' plasma energy is 4.34 eV (4.4 across c and 4.1 along c). With the transitions between bands, the lowest plasmon lies at 11.80 eV, where the mean ε₁ rises through zero and ε₂, with the free electrons' part, is 0.32.", "The mean ε₂ of the transitions between bands is already over 1 at 0.3 eV, the lowest energy that is looked at, so no onset is given. A clear window, in which it stays under 1 just above the plasmon, is looked for only where the plasmon lies under 5 eV.", "The absorption of a small sphere of it in water has no strong, clear peak between 0.5 and 5 eV, but rises to 236 μm² per μm³ by 5 eV. The sphere's plasmon needs ε₁ near −3.5 and a small ε₂."]}, "run_times": {"this_property": ["r²SCAN single point with independent-particle optics (14 atoms, 250 k-points, 170 bands, k·p interpolation between the k-points): 1.9 min on 4 vCPUs (Intel Xeon)."]}}